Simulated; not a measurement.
{"step": "CH2CCH* → CHCCH* + H*", "face": "Rh(211)", "about": "Part of a network of reactions for the thermal atomic layer deposition of Rh on itself. The slab was cut from the crystal at rev-vdW-DF2's lattice (a = 3.811 Å), and is 8.4 Å thick, with its lowest 50% of atoms held. It has (111) terraces three atoms wide, between (100) steps. In rev-vdW-DF2's tests of this slab with Cl, CO and an adatom, a finer k-mesh than the energies' moved an energy of adsorption by up to 0.02 eV (1.3%), a wider cell (where the site was the same) by 0.006 eV (0.4%), and more held layers by 0.03 eV (1.7%), where the percentages are of those energies' mean size. The clean slab has no moment in rev-vdW-DF2, but r²SCAN+rVV10 has a magnetic state that is 2 meV an atom lower, which isn't used.", "method": "Plane-wave PAW DFT in our DFT code. rev-vdW-DF2 made the structures and vibrations, from starts that learned potentials proposed, and r²SCAN+rVV10, optB88-vdW and RPBE are single points on those structures. optB88-vdW is close kin to rev-vdW-DF2, so their agreement shows little, and RPBE has no dispersion, so it binds large fragments too weakly. A star marks what is adsorbed. Each fragment is alone in its cell on a clean face, where a film that grows is crowded and rough. Energies are electronic, with no zero-point energy unless they say so. The slab is Rh72, with its lowest 36 atoms held, in a cell of 1.07 nm² by 25 Å, with a dipole correction. Its k-mesh is 2×2 shifted for structures and 3×3 for energies, which are extrapolated from a Gaussian smearing of 0.2 eV. Each energy had a search for lower electronic states. rev-vdW-DF2's also tested for a magnet, and the other methods have spin only where it found one. Wavenumbers are with the slab held still, so by the reduced mass the stretch of a bond to one of its atoms is too low, by up to about half where that atom is much the lighter. Reactants and products are each at their lowest found, and apart, from runs that aren't among those timed here. Atoms count as bonded within 1.22 times the sum of their covalent radii plus 0.1 Å, and hollows of different stacking aren't told apart.", "search": "The learned potential PET-MAD began 18 scans and 40 guesses with the bonds half made, and refined the lowest, which it also tried at 24 other places. Another learned potential climbed from 32 copies of the lowest tops. DFT tried 2 of the lowest paths, and a lower one may exist. Moves between sites and conformers are taken to be faster than the step. One calculator jumped between all these structures, which is the likely cause of any warning on its trajectory's energy.", "known_errors": ["Against 15 barriers of small molecules on Ru, Rh, Ir and NiAl, derived from measurements (three are those of functionals that match molecular beams, one of them RPBE), the mean absolute error was 0.41 eV (46% of the mean size) in rev-vdW-DF2, 0.50 (55%) in r²SCAN+rVV10, 0.35 (39%) in optB88-vdW and 0.16 (18%) in RPBE. On average rev-vdW-DF2 put the 7 from the gas 0.56 eV (77%) too low, the 5 splittings on the surface 0.29 eV (31%) too low and the 3 recombinations 0.28 eV (22%) too high. In rev-vdW-DF2, 29 differences between them of over 0.2 eV (0.87 on average) were 58% off, and 86% had the right sign. So rev-vdW-DF2 missed our pass mark (0.2 eV and 25%, with differences under 50% off and 85% right in sign). RPBE met it. Trends between faces are barely tested. No measured case had a halogen, a precursor or a large ligand, or was on Mo or a silicide.", "A random 162 steps were searched again on PET-MAD alone, about three times as hard and from another seed. In rev-vdW-DF2 its top was over 0.1 eV lower (about 14% of a typical barrier) in 24, and that much higher in 11. Only 10 of the lower ones were converged saddles that lead to the products, and those were at most 0.5 eV lower.", "As a test of the program alone, VASP made r²SCAN+rVV10 single points on the same structures for 1099 steps of smaller fragments without spin. Its barriers differed from our DFT code's by a mean 0.004 eV (0.6% of their mean size), and by at most 0.03."], "outcome": "The top is a saddle that was converged on DFT's forces, with a negative curvature along its mode. DFT relaxations from its two sides gave the structures before and after it. Those could stop at 0.05 eV/Å, so either may be a shelf and no true minimum.", "top_above_the_reactants_eV": {"rev-vdW-DF2": 0.58, "r²SCAN+rVV10": 0.62, "optB88-vdW": 0.62, "RPBE": 0.58, "range": "0.04 eV, 7% of their mean size (0.04 eV without RPBE)"}, "reaction_energy_eV": {"rev-vdW-DF2": -0.14, "r²SCAN+rVV10": -0.15, "optB88-vdW": -0.11, "RPBE": -0.13, "range": "0.04 eV, 30% of their mean size (0.04 eV without RPBE)", "signs": "agree"}, "rates": {"about": "By transition-state theory, at kT/h over the highest in free energy of the top and the two sides, with no tunnelling, diffusion or count of equivalent paths. Where two fragments meet, a constant is per site, and is to be multiplied by both coverages. The adsorbate's atoms vibrate harmonically on a rigid slab, with imaginary modes and those under 50 cm⁻¹ raised to that, which understates the entropy of what is loosely bound.", "°C": [200, 300, 400], "forward": {"rev-vdW-DF2_zero_point_change_to_the_top_eV": -0.15, "rev-vdW-DF2_prefactor_over_the_top_at_300_°C_per_s": "9.2e+12", "log10_rate_constant_per_s": {"rev-vdW-DF2": [8.4, 9.2, 9.9], "r²SCAN+rVV10": [7.9, 8.9, 9.5], "optB88-vdW": [7.9, 8.9, 9.5], "RPBE": [8.3, 9.2, 9.8], "range": [0.5, 0.3, 0.4], "range_without_RPBE": [0.5, 0.3, 0.4]}}, "backward": {"rev-vdW-DF2_zero_point_change_to_the_top_eV": -0.01, "rev-vdW-DF2_prefactor_over_the_top_at_300_°C_per_s": "9.0e+12", "log10_rate_constant_per_s": {"rev-vdW-DF2": [5.5, 6.8, 7.7], "r²SCAN+rVV10": [4.8, 6.3, 7.3], "optB88-vdW": [5.3, 6.7, 7.6], "RPBE": [5.5, 6.8, 7.8], "range": [0.7, 0.5, 0.5], "range_without_RPBE": [0.7, 0.5, 0.4]}}}, "in_rev-vdW-DF2": {"apart": {"CH2CCH*": "C to 2 Rh; C to 3 Rh; C to 1 Rh", "CHCCH*": "C to 2 Rh (×3)", "H*": "H to 2 Rh"}, "along_the_path": {"before": {"eV_against_the_top_on_the_structures_mesh": -0.34, "parting_C4–H6_Å": 1.13, "bonded": "C to 2 Rh (×2); C to 1 Rh"}, "top": {"eV_against_the_top_on_the_structures_mesh": 0.0, "parting_C4–H6_Å": 1.59, "bonded": "C to 2 Rh (×3); H to 1 Rh"}, "after": {"eV_against_the_top_on_the_structures_mesh": -0.71, "parting_C4–H6_Å": 2.96, "bonded": "C to 2 Rh (×3); H to 2 Rh"}}, "at_the_top": {"bonds_to_the_slab_Å": {"C1–Rh(s)": [2.05, 2.12], "C3–Rh(s)": [2.02, 2.23], "C4–Rh(s)": [2.09, 2.14], "H6–Rh(s)": [1.62]}, "own_bonds_Å": {"C1–H2": 1.1, "C1–C3": 1.4, "C3–C4": 1.45, "C4–H5": 1.1}, "bader_charge_e": -0.47, "bader_charges_e": {"C1": -0.2, "H2": 0.07, "C3": -0.2, "C4": -0.2, "H5": 0.06, "H6": 0.01}, "work_function_eV": {"clean": 5.15, "with_it": 4.8}, "d_band_centre_of_the_bonded_atoms_when_clean_eV": -1.76, "largest_move_of_a_slab_atom_Å": 0.21, "wavenumbers_cm-1": "823i 226 262 272 322 429 485 506 588 718 851 929 1003 1091 1308 1814 2935 2999", "structure_Å": "C1 0.00 0.00 0.86; H2 0.29 0.22 1.89; C3 -1.26 -0.47 0.46; C4 -2.45 -1.05 1.07; H5 -2.42 -1.16 2.17; H6 -3.58 0.06 1.00; Rh(s) -0.66 1.41 -0.58; Rh(s) 1.45 -0.30 -0.56; Rh(s) -0.98 -1.15 -1.42; Rh(s) -2.39 -2.86 0.05; Rh(s) -4.36 -1.06 0.12"}}, "run_times": ["a search for a fragment's poses with the learned potential PET-MAD (78 atoms): 501 s on 16 vCPUs (AMD EPYC).", "a search for a step's saddles with the learned potential PET-MAD (78 atoms): 1,127 s on 16 vCPUs (Intel Xeon).", "rev-vdW-DF2 search for a saddle and its ends in our DFT code, with the learned potential PET-MAD choosing the steps (78 atoms): 767 s on 16 vCPUs (Intel Xeon).", "rev-vdW-DF2 relaxation of a slab in our DFT code (72 atoms): 34 s on 16 vCPUs (AMD EPYC).", "rev-vdW-DF2 single point on a slab in our DFT code, with a search for lower electronic states, 3 runs (72 to 78 atoms): 25 to 447 s each on 16 vCPUs (AMD EPYC).", "r²SCAN+rVV10 single point on a slab in our DFT code, with a search for lower electronic states, 2 runs (72 to 78 atoms): 122 to 359 s each on 16 vCPUs (AMD EPYC, Intel Xeon).", "optB88-vdW single point on a slab in our DFT code, with a search for lower electronic states, 2 runs (72 to 78 atoms): 38 to 120 s each on 16 vCPUs (AMD EPYC, Intel Xeon).", "RPBE single point on a slab in our DFT code, with a search for lower electronic states, 2 runs (72 to 78 atoms): 29 to 72 s each on 16 vCPUs (AMD EPYC, Intel Xeon).", "searches for saddles and their ends with a learned potential, and not DFT (78 atoms): 22 s on one shared H100.", "rev-vdW-DF2 force constants of an adsorbate by finite differences in our DFT code (78 atoms): 1,248 s on 16 vCPUs (Intel Xeon)."]}